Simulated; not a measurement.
{"formula": "Ce9Ni26P12", "space_group": "P-6m2", "property": "relaxed structure and formation energy", "method": {"name": "r²SCAN", "program": "dft", "known_error": "On magnetic metals in our tests, it missed measured formation enthalpies by 0.08 eV per atom and volumes by 2% on average. Its competing phases and elements may have used any of our builds. Put on one zero, their energies agreed within 0.13 meV per atom in nine of ten, but about one magnetic run in fifty ended in another state."}, "notes": ["The hull is built from a list of measured and predicted phases of these elements, in the same method. Most of those were relaxed by a learned potential and then loosely by DFT, which in a few left the potential's cell as it was.", "In our tests the cohesive energies of 22 transition metals missed by 0.4 eV per atom on average, and a compound carries its elements' errors in proportion.", "The states at the Fermi level are averaged over about 0.1 eV.", "A label such as Ce1 counts that element's sites, in the structure's order.", "The formation energy is relative to fcc Ce, ferromagnetic fcc Ni and black P (measured enthalpies usually start from red P or else from white P, which lies higher).", "Our list of phases has no other structure of this formula, so none was compared.", "r²SCAN leaves the 4f electron of trivalent Ce at the Fermi level, which can make an insulator a metal. A partly filled 4f shell has several states in r²SCAN, and a calculation can end in one that is up to 0.1 eV per atom above the lowest.", "r²SCAN can give a metal moments that are too large, or that the real one lacks, and can choose the wrong order.", "The moment on Ce is the spin alone, without the orbital moment, which opposes the spin and is usually larger."], "caution": "Some of these results are doubtful; see the notes after them.", "values": {"formation_energy_eV_per_atom": -0.835, "energy_above_hull_meV_per_atom": 40, "cohesive_energy_eV_per_atom": 5.03, "band_gap_eV": 0.0, "states_at_fermi_level_per_eV_per_atom": 0.83, "unenhanced_sommerfeld_coefficient_mJ_per_K2_per_mol_of_atoms": 1.96, "density_g_per_cm3": 7.82, "volume_Å3_per_atom": 14.27, "magnetic_order": "ferrimagnetic", "kind_of_order_is_decided_in_this_method": false, "net_moment_μB_per_formula_unit": 1.58, "dimensions_of_bonding": 3, "is_polar": false, "nearest_neighbours_Å": {"Ni–P": 2.15, "Ni–Ni": 2.38, "Ce–Ni": 2.83, "Ce–P": 2.94}, "neighbours": {"Ce1": "10 Ni at 2.96 to 3.14 Å, 4 P at 2.97 Å and 4 Ce (2 at 3.83 and 2 at 3.92 Å) [1 more P at 3.65 Å]", "Ce2": "12 Ni at 2.83 to 3.16 Å, 4 P at 3.08 Å and 2 Ce at 3.83 Å [2 more P at 3.61 Å]", "Ce3": "6 P (2 at 2.94 and 4 at 2.97 Å), 10 Ni at 2.94 to 3.11 Å and 4 Ce (2 at 3.83 and 2 at 3.88 Å) [CeP₆ trigonal prism; 2 more P at 3.65 Å]", "Ni1": "3 P at 2.30 Å and 6 Ce at 2.94 Å [NiP₃ trigonal plane]", "Ni2": "3 Ni at 2.43 Å and 6 Ce at 2.96 Å", "Ni3": "1 P at 2.15 Å, 10 Ni (4 at 2.43, 4 at 2.75 and 2 at 2.76 Å) and 2 Ce at 3.01 Å", "Ni4 and Ni7": "4 P at 2.28 to 2.32 Å, 4 Ni at 2.62 to 2.75 Å and 4 Ce at 3.06 to 3.16 Å [NiP₄ tetrahedron, angles 106 to 116°]", "Ni5": "2 P at 2.23 Å, 1 Ni at 2.43 Å and 6 Ce (2 at 3.00 and 4 at 3.03 Å)", "Ni6": "8 Ni (2 at 2.39, 4 at 2.43 and 2 at 2.48 Å) and 2 Ce at 2.83 Å", "Ni8": "3 P (1 at 2.20 and 2 at 2.32 Å), 6 Ni at 2.38 to 2.75 Å and 3 Ce (2 at 3.00 and 1 at 3.05 Å)", "P1": "5 Ni (2 at 2.29, 1 at 2.30 and 2 at 2.32 Å) and 4 Ce at 2.97 Å", "P2": "7 Ni (1 at 2.15, 2 at 2.28 and 4 at 2.32 Å) and 2 Ce at 2.94 Å", "P3": "5 Ni at 2.20 to 2.30 Å and 4 Ce (2 at 2.97 and 2 at 3.08 Å)"}, "lowest_mixture_of_other_formulas": [{"formula": "Ce25Ni49P33", "space_group": "P-6m2", "share_of_atoms": 0.621, "formation_energy_eV_per_atom": -1.061}, {"formula": "Ce8Ni18P11", "space_group": "P-6m2", "share_of_atoms": 0.215, "formation_energy_eV_per_atom": -1.006, "structure_is_from": "the Materials Project"}, {"formula": "Ni", "share_of_atoms": 0.164}], "energy_above_that_mixture_meV_per_atom": 40}, "measured": ["Measured at an unlisted temperature: a = 14.620 Å and c = 3.863 Å (Zhurnal Neorganicheskoi Khimii 37, 2660, 1992; COD 1534738). The relaxed volume is 6.2% smaller. In the measured cell, the relaxed fractional coordinates put every atom within 0.19 Å of its measured place. One Ni atom's 4 nearest P in the measured crystal lie at a mean of 2.45 Å, and in the relaxed one the same atoms lie at a mean of 2.29 Å. One Ni atom's 3 nearest Ni in the measured crystal lie at a mean of 2.32 Å, and in the relaxed one the same atoms lie at a mean of 2.43 Å. Either the calculation or the measurement may be at fault, since published coordinates are often much less sure than the cell.", "Measured: volume 15.21 Å³/atom (diffraction)."], "structure": {"cell": {"a": 14.229, "c": 3.826}, "sites": [["Ce", "3j", 0.2415, 0.7585, 0], ["Ce", "3j", 0.5259, 0.4741, 0], ["Ce", "3k", 0.9092, 0.0908, 0.5], ["Ni", "1a", 0, 0, 0], ["Ni", "1d", "1/3", "2/3", 0.5], ["Ni", "3j", 0.7313, 0.2687, 0], ["Ni", "3k", 0.144, 0.856, 0.5], ["Ni", "3k", 0.432, 0.568, 0.5], ["Ni", "3k", 0.6107, 0.3893, 0.5], ["Ni", "6l", 0.0035, 0.285, 0], ["Ni", "6m", 0.4093, 0.121, 0.5], ["P", "3j", 0.0932, 0.9068, 0], ["P", "3j", 0.8186, 0.1814, 0], ["P", "6m", 0.0571, 0.3874, 0.5]], "relaxed_in": "r²SCAN", "before_relaxation": {"source": "a measured one from the Crystallography Open Database", "space_group": "P-6m2", "cell": {"a": 14.62, "c": 3.863}, "sites": [["Ce", "3j", 0.2426, 0.7574, 0], ["Ce", "3j", 0.5204, 0.4796, 0], ["Ce", "3k", 0.9066, 0.0934, 0.5], ["Ni", "1a", 0, 0, 0], ["Ni", "1d", "1/3", "2/3", 0.5], ["Ni", "3j", 0.7299, 0.2701, 0], ["Ni", "3k", 0.1441, 0.8559, 0.5], ["Ni", "3k", 0.425, 0.575, 0.5], ["Ni", "3k", 0.6097, 0.3903, 0.5], ["Ni", "6l", 0.0037, 0.2903, 0], ["Ni", "6m", 0.4127, 0.1261, 0.5], ["P", "3j", 0.0857, 0.9143, 0], ["P", "3j", 0.8157, 0.1843, 0], ["P", "6m", 0.0637, 0.4013, 0.5]]}}, "notes_on_the_results": {"notes": ["DFT reaches this structure both by itself and after a learned potential has taken the relaxation's first steps. No distortion of lower symmetry was looked for, except any that an order of spins or orbitals brings, so the crystal may be unstable against one.", "Its volume ends 6% smaller than in the measured structure from which it began, which is beyond the usual error.", "An atom of Ni has a shortest bond of 2.30 Å, against 2.43 in the starting structure. So it may have ended in a lower spin state than the real crystal's, and then the structure, moments and gap aren't the real one's.", "Through their 4 P, Ce1 and Ce2 each share edges with 4 Ce and 4 Ni, and corners with 4 Ce (Ce–P–Ce 136°) and 12 Ni. Through its 6 P, Ce3 shares faces with 2 Ce, edges with 2 Ce and 10 Ni, and corners with 4 Ce (Ce–P–Ce 133°) and 14 Ni. Through their 1 to 4 P, Ni1, Ni3 to Ni5, Ni7 and Ni8 each share edges with 0 to 6 Ce and 0 to 4 Ni, and corners with 0 to 8 Ce and 6 to 12 Ni (Ni–P–Ni 76 to 151°).", "The relaxed crystal is itself among the listed phases, one from the Materials Project, and the Materials Project or the COD lists a sample in its space group.", "The magnetic order is undecided, since the lowest states are too close to rank with confidence."]}, "run_times": {"relaxation_and_ground_state": ["The learned potential PET-OMat, first guess at the structure, which DFT may not use (47 atoms): 8 s on 4 vCPUs (Intel Xeon).", "r²SCAN single point, 89 runs: from 57 s (47 atoms, 24 k-points, spin-polarised) to 12 min (94 atoms, 104 k-points, spin-polarised) on 16 vCPUs, summing to 5.7 h.", "r²SCAN relaxation, 2 runs (47 atoms, spin-polarised, 5 steps): 3.1 min (28 k-points) and 4.3 min (90 k-points) on 16 vCPUs (Intel Xeon).", "r²SCAN single point, 3 runs (spin-polarised): from 16 min (47 atoms, 24 k-points) to 4.4 h (94 atoms, 45 k-points, light settings) on 32 vCPUs (Intel Xeon), summing to 6.2 h.", "r²SCAN single point, with its SCF unconverged (94 atoms, 80 k-points, spin-polarised, light settings): 2.3 h on 32 vCPUs (Intel Xeon).", "r²SCAN single point, with its SCF unconverged (94 atoms, 45 k-points, spin-polarised, light settings): 76 min on 16 vCPUs (Intel Xeon).", "r²SCAN single point, out of memory (94 atoms, 80 k-points, spin-polarised, light settings): 7 s on 32 vCPUs (Intel Xeon).", "r²SCAN single point with band energies (47 atoms, 208 k-points, bands at 69 k-points, spin-polarised): 29 min on 16 vCPUs (Intel Xeon).", "Together these used 395 vCPU-hours."]}}